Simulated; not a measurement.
{"formula": "HgGa2S4", "space_group": "I-4", "property": "Seebeck coefficient against doping and temperature", "of": {"carriers": "holes"}, "method": {"name": "Boltzmann equation at a constant relaxation time, on r²SCAN's bands with spin–orbit coupling", "program": "The DFT code and BoltzTraP2 26.3.1", "known_error": "In our only tests with gaps over 1 eV in r²SCAN, on three oxides and TiCoSb, whose gaps reach 2.2 eV, it fell short of all 14 measured coefficients, typically by a third."}, "notes": ["BoltzTraP2 interpolated the bands from 275 k-points that symmetry leaves distinct, and misses further points near the edges by about 1 meV.", "Each mass is that of one parabolic band with as many holes and the same conductivity or Seebeck coefficient.", "The values without an axis are for grains of all orientations side by side.", "While one sign of carrier conducts, the coefficient depends on how the relaxation time changes with energy, and not on its length. The second set of values has scattering in proportion to the density of states, which in doped crystals missed measurements by more, nearly always falling short, and sometimes had the wrong sign.", "Doping only moves the Fermi level in the static crystal's bands, which is crude at 10²¹ per cm³. Phonon drag and polarons are left out, and whether the crystal can be so doped or so heated isn't calculated.", "The remaining notes are on the crystal's structure and ground state.", "The gap in r²SCAN is typically 20 to 30% too narrow, by our tests."], "caution": "Some of these results are doubtful; see the notes after them.", "structure": {"cell": {"a": 5.588, "c": 10.26}, "sites": [["Hg", "2a", 0, 0, 0], ["Ga", "2b", 0, 0, 0.5], ["Ga", "2c", 0, 0.5, 0.25], ["S", "8g", 0.2306, 0.2269, 0.6365]], "relaxed_in": "r²SCAN", "starting_structure": "a measured one from the Crystallography Open Database"}, "values": {"net_doping_per_cm3": [1e+18, 1e+19, 1e+20, 1e+21], "seebeck_coefficient_microvolt_per_K": {"300 K": [680, 482, 292, 125], "600 K": [774, 576, 379, 188], "900 K": [816, 617, 419, 223]}, "seebeck_coefficient_with_scattering_by_density_of_states_microvolt_per_K": {"300 K": [539, 344, 176, 68], "600 K": [688, 490, 297, 129], "900 K": [760, 562, 365, 182]}, "seebeck_coefficient_by_axis_microvolt_per_K": {"a": {"300 K": [675, 478, 288, 124], "600 K": [774, 575, 378, 188], "900 K": [816, 618, 420, 224]}, "c": {"300 K": [688, 490, 299, 125], "600 K": [776, 577, 380, 188], "900 K": [814, 616, 418, 221]}}, "conductivity_over_relaxation_time_1e18_per_ohm_m_s": {"300 K": [0.021, 0.21, 2.1, 19], "600 K": [0.017, 0.17, 1.7, 15], "900 K": [0.013, 0.13, 1.3, 12]}, "conductivity_over_relaxation_time_by_axis_1e18_per_ohm_m_s": {"a": {"300 K": [0.02, 0.2, 1.9, 18], "600 K": [0.016, 0.16, 1.5, 14], "900 K": [0.013, 0.13, 1.2, 12]}, "c": {"300 K": [0.022, 0.22, 2.3, 22], "600 K": [0.019, 0.19, 1.9, 17], "900 K": [0.015, 0.15, 1.5, 14]}}, "fermi_level_below_the_valence_band_top_eV": {"300 K": [-0.12, -0.06, 0.01, 0.09], "600 K": [-0.32, -0.2, -0.08, 0.05], "900 K": [-0.55, -0.37, -0.19, 0.0]}, "conductivity_mass_in_electron_masses": {"300 K": [1.4, 1.4, 1.4, 1.5], "600 K": [1.7, 1.7, 1.7, 1.8], "900 K": [2.1, 2.1, 2.1, 2.3]}, "seebeck_mass_in_electron_masses": {"300 K": [4.2, 4.3, 4.4, 4.7], "600 K": [4.4, 4.4, 4.4, 4.3], "900 K": [4.0, 4.0, 4.0, 3.9]}, "highest_power_factor_over_relaxation_time_1e10_W_per_m_K2_s": {"300 K": 30, "600 K": 54, "900 K": 62}, "doping_at_that_power_factor_per_cm3": {"300 K": 7e+20, "600 K": 1e+21, "900 K": 1e+21}, "seebeck_coefficient_at_that_power_factor_microvolt_per_K": {"300 K": 145, "600 K": 188, "900 K": 223}, "gap_of_these_bands_eV": 2.04}, "ground_state": {"method": "r²SCAN", "program": "dft", "energy_above_hull_meV_per_atom": 0, "magnetic_order": "none"}, "notes_on_the_results": {"notes": ["The bands have a gap of 2.04 eV, against a gap of 2.05 eV without spin–orbit coupling.", "Within 0.3 eV of their top, the valence bands have maxima at Γ (one valley), at Γ (one valley, 0.02 eV lower) and at Γ (one valley, 0.09 eV lower).", "The highest power factor is sought among the dopings of 10¹⁷ to 10²¹ per cm³ that give the coefficient the carriers' own sign, and leave the Fermi level within 0.5 eV of the gap. At 600 and 900 K it is still rising at one of those limits.", "The remaining notes are on the crystal's structure and ground state.", "Learned potentials relaxed some other structures of this formula and put them higher, and DFT didn't calculate them, so one may still be lower."]}, "run_times": {"this_property": ["r²SCAN+SOC single point with band energies, 3 runs (7 atoms, 4×4×4 k-mesh): from 10 s (bands at 39 k-points) to 19 s (bands at 123 k-points) on 16 vCPUs (AMD EPYC), summing to 47 s.", "r²SCAN+SOC single point with band energies (7 atoms, 4×4×4 k-mesh, bands at 3 k-points): 15 s on 4 vCPUs (AMD EPYC).", "BoltzTraP2, band interpolation and Boltzmann transport (7 atoms, 12 bands, 275 irreducible k-points): 21 s on 4 vCPUs (AMD EPYC).", "BoltzTraP2, band interpolation and search for valleys (7 atoms, 12 bands, 275 irreducible k-points): 17 s on 4 vCPUs (AMD EPYC).", "Together these used 16 vCPU-minutes."]}}